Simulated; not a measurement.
{"property": "hyperfine couplings of a paramagnetic defect, as ESR and ENDOR would see them", "host": "hexagonal La₂O₃", "formula": "La2O3", "defect": "F on a site of O next to N on a site of O", "symbol": "F_O–N_O", "charge": -1, "spin_S": "1/2", "lies_on": "site 1 of O's 2 kinds (6 La at a mean 2.73 Å in the crystal) and site 2 of O's 2 kinds (4 La at a mean 2.39 Å in the crystal)", "method": "Every coupling is calculated by DFT, and not measured, in the plane-wave PAW program VASP 6.6.1 (a patched build), with the tensors as in Szász, Hornos, Marsman and Gali (Phys. Rev. B 88, 075202). Each is under its method's name: the screened hybrid HSE06; DD-PBE0, an unscreened hybrid with a share of 1/ε∞ = 0.225 of exact exchange (with ε∞ from r²SCAN in our DFT code); the meta-GGA r²SCAN; or the GGA PBEsol. With less exact exchange a trapped carrier tends to spread further. The cell has 120 sites, on r²SCAN's lattice from our DFT code, with the Γ point alone, a cutoff of 400 eV and the PAW files F, La_GW, N and O. The starting structure and the spin came from an earlier search over sites, shapes and spins, in r²SCAN and HSE06 in our DFT code. HSE06 relaxed it at that spin, aiming at forces under 0.05 eV/Å. Each method was then made self-consistent at that one structure and spin, from HSE06's orbitals. The contact term includes VASP's perturbative term for the core's polarisation at F, N and O, which VASP finds with a GGA's potential in every method. It leaves out the frozen core's polarisation at La. No quadrupole coupling is given for La, as the field gradient there depends too much on the PAW file or on spin–orbit coupling. The calculation is scalar-relativistic, with no spin–orbit coupling, and so has no g shift and no orbital term. It has no vibrations either. Nuclear spins, moments and abundances are from EasySpin's table, after Stone (IAEA INDC(NDS)-0658 and 0650).", "lab_check": "Couplings of a host's own d metal, or of a guest like it, with spin in its d shell are hardly checked, and may be as poor as those of other transition metals. For transition-metal guests' own nuclei, the method missed its check against 28 measured couplings: HSE06's median error in a coupling's size was 39%, with 8 within 30%. DD-PBE0's was 39%, r²SCAN's 51% and PBEsol's 48%. Even the 16 d³ and d⁵ ions of V to Fe, which have little orbital moment, were all too small in size in HSE06, by 30 to 57%. The 5 d⁷ and d⁸ ions of Co, Ni and Cu, whose orbital term is left out, were all too large, by 15 to 216%. For nuclei other than transition-metal guests' own, the method passed its check against 73 measured couplings of 45 centres: HSE06's median error in a coupling's size was 7%, with 65 within 30%. DD-PBE0's was 7%, r²SCAN's 10% and PBEsol's 19%. HSE06's median error in 16 measured quadrupole couplings' sizes was 8%, and 58 of 71 centres had the point group of their source's model. Signs weren't checked, and many of the measured values were read from abstracts or from others' tables. Another 8 measured centres have no finished calculation.", "known_error": "In tests in HSE06 on a few centres, the largest coupling of the atom with the most spin changed by up to 7% in a cell twice as large (5 centres, in SiC, AlN, Si₃N₄ and HfO₂), by up to 3% with a higher cutoff and finer grids (9 centres), and by under 1% when relaxed further (10). In the first two of those tests, weaker couplings changed by up to 11% and 6%. All of those were at the Γ point. For five more centres in smaller cells of InGaZnO₄, In₂O₃ and ZnO, three of them at a mean-value point, the higher cutoff and finer grids changed none by over 4%. In narrower gaps the spin reaches further, and the errors are larger: for Se⁺ in Si, in PBEsol, 512 sites on a mesh changed the nearest Si's coupling by about 20%, and a weaker one by over a factor of two. Each PAW file was tested on a few small radicals or free ions, against all-electron X2C in PySCF in the same functional, with the coupling's operator by our own code. Each isotope below has VASP's error in a for the worst test with s-like spin, and for the worst with pure p or d spin, whose a comes from polarisation alone, where there was such a test. Those errors are percentages of the all-electron HSE06 value, and a positive one lies on the side away from zero. With p or d spin, much of r²SCAN's and PBEsol's difference from HSE06 in a is this error in the core's treatment, so b and the atoms' spins compare the functionals more fairly. The field gradients weren't tested in that way. Quadrupole couplings of B, Zn, Ga, Ge and In may be somewhat off. Searching 61 defects again, with three times the random moves, found a lower state at 7 of their 183 stable charges (4%).", "definitions": "Couplings are for H = S·A·I, with the state's whole spin S, and include the sign of the isotope's magnetic moment. The isotropic part a is the contact term. The axial part b is half of the dipolar principal value of largest size, so an axial tensor has a + 2b along its axis and a − b across it. At g = 2, 28.0 MHz splits a line by 1 mT. Vzz is the electric field gradient's principal value of largest size, and η is |Vxx − Vyy|/|Vzz|. In the methods other than HSE06, b and Vzz are from the principal values whose axes lie nearest to HSE06's. An atom's spin is the net spin, in electrons, of all the space that is nearer to it than to any other atom, so a vacancy's is shared among its neighbours. The parts by angular momentum are those within its PAW sphere, which misses much of a diffuse orbital and can take in some of a neighbour's. Places are in Å from the defect's middle. They and the axes are in the Cartesian frame of the primitive cell below. A small v is a vacancy.", "notes": ["In the search this charge was never the lowest, at any Fermi level in the gap, so it would be seen only out of equilibrium, as after light or irradiation.", "The atom with the most spin lies 4.6 Å from the defect, so the defect's images in the next cells may have helped to set its place.", "Spin lies in the d shell of La. Except in high-spin d⁵ and octahedral d³, the missing orbital term can change its couplings by up to a factor of three, or even their sign.", "A list of an atom's neighbours stops at twelve, so more can lie within its range of lengths."], "structure_in_HSE06": {"in_words": "One F lies on a 6-fold site of O, with 6 La at 2.73 to 2.87 Å, 5 O at 3.02 to 3.10 Å and 1 N at 3.18 Å. One N lies on a 4-fold site of O, with 4 La at 2.30 to 2.40 Å and 1 O at 2.96 Å. Those two atoms are 3.18 Å apart.", "atoms_as_element_x_y_z_spin": ["F 1.04 0.60 1.04 0.02", "N -1.04 -0.60 -1.04 0.06", "La -2.97 -1.72 -0.50 0.01", "La 0.94 -1.72 -0.56 0.04", "La -1.02 1.68 -0.56 0.04", "La -0.95 -0.53 -3.44 0.09", "La 2.97 1.72 -0.54 0.05", "La 3.01 -0.62 2.58 0.00", "La 0.97 2.93 2.58 0.00", "La -1.09 -0.63 2.53 0.00", "O -2.98 -1.73 -2.96 0.00", "O 2.90 1.67 3.16 0.00", "O -1.09 1.79 -2.95 0.06", "O 0.99 -1.82 -2.97 0.06", "O -0.96 1.67 3.12 0.00", "O 0.96 -1.66 3.13 0.00", "O 2.98 -0.58 -1.06 0.06", "O 0.98 2.88 -1.05 0.06", "O -3.08 0.59 1.13 0.00", "O -1.03 -2.97 1.13 0.00"]}, "spin_on_all_atoms_by_element": {"HSE06": {"F": 0.01, "La": 0.52, "N": 0.06, "O": 0.41}, "DD-PBE0": {"F": 0.01, "La": 0.52, "N": 0.06, "O": 0.41}, "r²SCAN": {"F": 0.01, "La": 0.54, "N": 0.06, "O": 0.39}, "PBEsol": {"F": 0.01, "La": 0.56, "N": 0.05, "O": 0.38}}, "isotopes": {"¹⁹F": {"I": "1/2", "γ/2π_MHz/T": 40.078, "natural_abundance_percent": 100.0, "tests_on_radicals": {"with s-like spin": {"all_electron_a_in_HSE06_MHz": 999, "VASP's_error_percent": {"HSE06": -1, "r²SCAN": 7, "PBEsol": 0}}, "with pure p spin": {"all_electron_a_in_HSE06_MHz": 153, "VASP's_error_percent": {"HSE06": 32, "r²SCAN": 205, "PBEsol": 59}}, "VASP's_error_in_b_in_HSE06_percent": 1}}, "¹⁴N": {"I": "1", "γ/2π_MHz/T": 3.078, "Q_barn": 0.02044, "natural_abundance_percent": 99.632, "tests_on_radicals": {"with s-like spin": {"all_electron_a_in_HSE06_MHz": 127, "VASP's_error_percent": {"HSE06": 2, "r²SCAN": 13, "PBEsol": 5}}, "with pure p spin": {"all_electron_a_in_HSE06_MHz": 26.2, "VASP's_error_percent": {"HSE06": 6, "r²SCAN": 67, "PBEsol": 22}}, "VASP's_error_in_b_in_HSE06_percent": 3}}, "¹³⁹La": {"I": "7/2", "γ/2π_MHz/T": 6.061, "Q_barn": 0.2, "natural_abundance_percent": 99.91, "tests_on_radicals": {"with pure d spin": "none", "with s-like spin": {"all_electron_a_in_HSE06_MHz": 2920, "VASP's_error_percent": {"HSE06": -8, "r²SCAN": -11, "PBEsol": -17}}, "VASP's_error_in_b_in_HSE06_percent": -2}}, "¹⁷O": {"I": "5/2", "γ/2π_MHz/T": -5.774, "Q_barn": -0.0256, "natural_abundance_percent": 0.038, "tests_on_radicals": {"with s-like spin": {"all_electron_a_in_HSE06_MHz": -275, "VASP's_error_percent": {"HSE06": 3, "r²SCAN": 15, "PBEsol": 6}}, "with pure p spin": {"all_electron_a_in_HSE06_MHz": -58.8, "VASP's_error_percent": {"HSE06": 5, "r²SCAN": 69, "PBEsol": 19}}, "VASP's_error_in_b_in_HSE06_percent": 2}}}, "about_the_shells": "No symmetry was imposed on the runs. The approximate point group has those of the crystal's operations that keep the nearby atoms within 0.07 Å (0.2 Å in a flexible network, if its bonds match), and the main spins and their couplings within 15%, in HSE06 or on a mesh if one was run. Spins and tensors are averaged over it, since the supercell and its k-point often have less symmetry than the defect. Where they split like nuclei by more than that, the group found is too low. A shell is the nuclei of one element that lie about as far from the defect's middle and whose principal values match within about 5% of the largest, by symmetry or by chance. Its values are their mean, and its place, neighbours and axis are those of one of them. Only the defect's own atoms, those with the most spin and the most strongly coupled are given, and none that lies nearly as close to the defect's image in the next cell. The values are for one frozen structure, whose spin can be gathered on fewer atoms than ESR finds. A real centre that hops or tunnels between like distortions shows their average, and one on another of the host's sites may differ.", "approximate_point_group": "Cs", "shells": [{"nucleus": "¹⁹F", "count": 1, "role": "the defect's own", "place_Å": "1.04 0.60 1.04", "from_the_nearest_atom_with_the_most_spin_Å": 5.04, "neighbours": "6 La at 2.73 to 2.87 Å and 5 O at 3.02 to 3.10 Å", "spin_on_each_atom": {"HSE06": 0.015, "DD-PBE0": 0.015, "r²SCAN": 0.013, "PBEsol": 0.014}, "isotropic_a_MHz": {"HSE06": -0.44, "DD-PBE0": -0.47, "r²SCAN": 1.82, "PBEsol": -0.82}, "core's_part_of_a_in_HSE06_MHz": -0.21, "axial_b_MHz": {"HSE06": 2.53, "DD-PBE0": 2.49, "r²SCAN": 3.36, "PBEsol": 1.09}, "principal_values_in_HSE06_MHz": [4.62, -3.15, -2.79], "axis_of_b_in_HSE06": "0.01 0.01 1.00"}, {"nucleus": "¹⁴N", "count": 1, "role": "the defect's own", "place_Å": "-1.04 -0.60 -1.04", "from_the_nearest_atom_with_the_most_spin_Å": 4.63, "neighbours": "4 La at 2.30 to 2.40 Å", "spin_on_each_atom": {"HSE06": 0.06, "DD-PBE0": 0.06, "r²SCAN": 0.056, "PBEsol": 0.049}, "spin_in_its_sphere_in_HSE06": {"s": 0.001, "p": 0.019}, "isotropic_a_MHz": {"HSE06": 0.67, "DD-PBE0": 0.62, "r²SCAN": 1.63, "PBEsol": -0.02}, "core's_part_of_a_in_HSE06_MHz": -1.51, "axial_b_MHz": {"HSE06": 1.74, "DD-PBE0": 1.74, "r²SCAN": 1.71, "PBEsol": 1.28}, "principal_values_in_HSE06_MHz": [4.14, -1.09, -1.05], "axis_of_b_in_HSE06": "0.85 0.49 -0.18", "quadrupole_coupling_eQVzz/h_MHz": {"HSE06": 0.94, "DD-PBE0": 0.93, "r²SCAN": 0.82, "PBEsol": 0.82}, "η_in_HSE06": 0.72}, {"nucleus": "¹³⁹La", "count": 1, "place_Å": "-2.97 -1.72 -0.50", "from_the_nearest_atom_with_the_most_spin_Å": 6.69, "neighbours": "1 N at 2.30 Å and 6 O at 2.38 to 2.83 Å", "spin_on_each_atom": {"HSE06": 0.011, "DD-PBE0": 0.011, "r²SCAN": 0.013, "PBEsol": 0.013}, "spin_in_its_sphere_in_HSE06": {"s": 0.001, "d": 0.007, "f": 0.003}, "isotropic_a_MHz": {"HSE06": 31.1, "DD-PBE0": 31.3, "r²SCAN": 28.0, "PBEsol": 26.4}, "axial_b_MHz": {"HSE06": -0.64, "DD-PBE0": -0.64, "r²SCAN": -0.62, "PBEsol": -0.61}, "principal_values_in_HSE06_MHz": [31.8, 31.6, 29.8], "axis_of_b_in_HSE06": "0.46 0.27 0.85"}, {"nucleus": "¹³⁹La", "count": 1, "place_Å": "4.97 2.85 -3.59", "from_the_nearest_atom_with_the_most_spin_Å": 3.96, "neighbours": "7 O at 2.31 to 2.77 Å", "spin_on_each_atom": {"HSE06": 0.006, "DD-PBE0": 0.006, "r²SCAN": 0.008, "PBEsol": 0.009}, "spin_in_its_sphere_in_HSE06": {"d": 0.003, "f": 0.002}, "isotropic_a_MHz": {"HSE06": 15.9, "DD-PBE0": 16.1, "r²SCAN": 13.6, "PBEsol": 14.5}, "axial_b_MHz": {"HSE06": 0.39, "DD-PBE0": 0.39, "r²SCAN": 0.28, "PBEsol": 0.37}, "principal_values_in_HSE06_MHz": [16.7, 15.6, 15.5], "axis_of_b_in_HSE06": "-0.50 0.87 0.00"}, {"nucleus": "¹³⁹La", "count": 2, "place_Å": "0.94 -1.72 -0.56", "from_the_nearest_atom_with_the_most_spin_Å": 3.73, "neighbours": "1 N at 2.33 Å, 5 O at 2.35 to 2.89 Å and 1 F at 2.82 Å", "spin_on_each_atom": {"HSE06": 0.043, "DD-PBE0": 0.043, "r²SCAN": 0.044, "PBEsol": 0.044}, "spin_in_its_sphere_in_HSE06": {"p": 0.001, "d": 0.018, "f": 0.006}, "isotropic_a_MHz": {"HSE06": -13.3, "DD-PBE0": -13.2, "r²SCAN": -11.4, "PBEsol": -4.99}, "axial_b_MHz": {"HSE06": 1.88, "DD-PBE0": 2.0, "r²SCAN": 1.91, "PBEsol": 2.19}, "principal_values_in_HSE06_MHz": [-16.4, -13.8, -9.49], "axis_of_b_in_HSE06": "0.07 0.92 -0.39"}, {"nucleus": "¹³⁹La", "count": 1, "place_Å": "-0.95 -0.53 -3.44", "from_the_nearest_atom_with_the_most_spin_Å": 3.82, "neighbours": "6 O at 2.37 to 2.97 Å and 1 N at 2.40 Å", "spin_on_each_atom": {"HSE06": 0.091, "DD-PBE0": 0.091, "r²SCAN": 0.09, "PBEsol": 0.084}, "spin_in_its_sphere_in_HSE06": {"s": 0.001, "p": 0.003, "d": 0.036, "f": 0.011}, "isotropic_a_MHz": {"HSE06": -7.29, "DD-PBE0": -7.6, "r²SCAN": 0.41, "PBEsol": 1.55}, "axial_b_MHz": {"HSE06": 5.68, "DD-PBE0": 5.89, "r²SCAN": 5.28, "PBEsol": 5.39}, "principal_values_in_HSE06_MHz": [-13.8, -12.1, 4.07], "axis_of_b_in_HSE06": "0.81 0.47 0.37"}, {"nucleus": "¹³⁹La", "count": 2, "role": "the one with the most spin in HSE06", "place_Å": "2.88 -0.52 -3.52", "neighbours": "7 O at 2.36 to 2.90 Å", "spin_on_each_atom": {"HSE06": 0.103, "DD-PBE0": 0.102, "r²SCAN": 0.099, "PBEsol": 0.091}, "spin_in_its_sphere_in_HSE06": {"s": 0.001, "p": 0.004, "d": 0.045, "f": 0.011}, "isotropic_a_MHz": {"HSE06": 1.66, "DD-PBE0": 1.42, "r²SCAN": 7.75, "PBEsol": 10.4}, "axial_b_MHz": {"HSE06": 5.98, "DD-PBE0": 6.24, "r²SCAN": 5.53, "PBEsol": 5.9}, "principal_values_in_HSE06_MHz": [13.6, -5.6, -3.05], "axis_of_b_in_HSE06": "0.80 -0.44 -0.40"}, {"nucleus": "¹⁷O", "count": 2, "place_Å": "2.98 -0.58 -1.06", "from_the_nearest_atom_with_the_most_spin_Å": 2.46, "neighbours": "4 La at 2.32 to 2.46 Å", "spin_on_each_atom": {"HSE06": 0.063, "DD-PBE0": 0.063, "r²SCAN": 0.057, "PBEsol": 0.05}, "spin_in_its_sphere_in_HSE06": {"p": 0.013}, "isotropic_a_MHz": {"HSE06": -2.52, "DD-PBE0": -2.4, "r²SCAN": -3.96, "PBEsol": -0.34}, "core's_part_of_a_in_HSE06_MHz": 2.46, "axial_b_MHz": {"HSE06": -3.47, "DD-PBE0": -3.49, "r²SCAN": -3.41, "PBEsol": -2.54}, "principal_values_in_HSE06_MHz": [-9.45, 0.98, 0.92], "axis_of_b_in_HSE06": "0.87 -0.47 0.16", "quadrupole_coupling_eQVzz/h_MHz": {"HSE06": 1.04, "DD-PBE0": 1.04, "r²SCAN": 0.94, "PBEsol": 0.88}, "η_in_HSE06": 0.96}], "agreement_between_methods": {"about": "Each is against HSE06. The overlap is 1 − Σ|s − s′|/Σ(|s| + |s′|) over all atoms, and is 1 where their spins are the same. The counts and the mean are over the shells above that have a principal value of 5 MHz or more in HSE06, and the mean is of the changes' sizes, in the principal value whose axis lies nearest to that of HSE06's largest. DD-PBE0 has nearly HSE06's share of exact exchange in this host, so their agreement is little test.", "DD-PBE0": {"overlap_of_the_atoms'_spins": 1.0, "shells_with_the_same_sign_of_a": "6 of 6", "same_strongest_shell": true, "mean_change_in_the_largest_principal_value_percent": 1}, "r²SCAN": {"overlap_of_the_atoms'_spins": 0.95, "shells_with_the_same_sign_of_a": "5 of 6", "same_strongest_shell": true, "mean_change_in_the_largest_principal_value_percent": 24}, "PBEsol": {"overlap_of_the_atoms'_spins": 0.89, "shells_with_the_same_sign_of_a": "5 of 6", "same_strongest_shell": true, "mean_change_in_the_largest_principal_value_percent": 40}}, "host_crystal": {"space_group": "P-3m1", "primitive_cell_Å": ["3.9352 0.0000 0.0000", "-1.9676 3.4080 0.0000", "0.0000 0.0000 6.1270"], "supercell_matrix": [[2, 4, 0], [2, -2, 0], [-1, -2, -2]], "nearest_image_Å": 13.6}, "run_times": ["a rough start in PBEsol or PBEsol+U, an HSE06 relaxation, and the couplings in HSE06 and then in the three other methods, in VASP (120 atoms): 9,664 s on 16 vCPUs (AMD EPYC)."]}